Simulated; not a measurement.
{"formula": "Bi2MgHfO6", "space_group": "P2_1/c", "property": "orbital make-up of the electronic states", "method": {"name": "r²SCAN, with Löwdin's projections of the states", "program": "our DFT code", "known_error": "In our tests on 61 crystals, our DFT code and VASP agreed within 0.05 eV on a centre and 1 point on a share nine times in ten, but another choice of orbitals often changes a share by 10 to 60% of itself, and typically moves a centre by 0.1 eV, or by 0.3 for an early metal's d and 0.7 for a metal's p."}, "notes": ["Our DFT code projects the states on free atoms' orbitals, made orthogonal by Löwdin's method, and our own script averages over energy, so counts and shares are approximate.", "A shell's centre is the mean energy of the middle 80% of its filled states, over all its element's atoms, and its marks are the means around their 10% and 90% points. Its count includes its share of the bonds, so a formally empty shell has one too.", "What a shell has below the lowest energy that is counted, as in the 2s bands of N, O and F, is left out, so its count can be short.", "Energies are from the valence-band top, and states are counted down to −12 eV, or −17 for Bi 6s. A shell may have gaps between its marks, so its centre is a mean and needn't be a level. Weight in a distant band can pull a mark far out, and the centre too.", "The shares of the highest filled and the lowest empty state are means over any states that are degenerate with them. Those within 0.3 eV can differ, since a flatter band nearby can outweigh that state.", "The rest of the states lies in shells that aren't named, such as most elements' outer s, or in no orbital, as between the atoms. Most metals' empty p shells aren't projected on, so their neighbours' counts and shares take in part of that weight.", "These states are calculated without spin–orbit coupling, which would split Bi 6p and Hf 5d.", "The remaining notes are on the crystal's structure and ground state.", "With spin–orbit coupling a gap in r²SCAN is usually too narrow, so it needn't be nearer the real one than the gap without."], "values": {"filled_shells": {"Bi 6s": {"electrons_per_atom": 1.8, "centre_eV": -8.1, "lower_mark_eV": -9.9, "upper_mark_eV": -0.4}, "Bi 6p": {"electrons_per_atom": 1.3, "centre_eV": -3.84, "lower_mark_eV": -5.0, "upper_mark_eV": -2.0}, "Hf 5d": {"electrons_per_atom": 1.7, "centre_eV": -3.65, "lower_mark_eV": -6.5, "upper_mark_eV": -1.5}, "O 2p": {"electrons_per_atom": 5.1, "centre_eV": -2.57, "lower_mark_eV": -4.7, "upper_mark_eV": -0.9}}, "shares_within_0.3_eV_of_the_valence_band_top_percent": {"O 2p": 77, "Bi 6s": 17, "Bi 6p": 2, "Hf 5d": 2, "the rest": 2}, "shares_within_0.3_eV_of_the_conduction_band_bottom_percent": {"Bi 6p": 62, "O 2p": 16, "Hf 5d": 9, "Bi 6s": 1, "the rest": 13}, "shares_of_the_highest_filled_state_percent": {"O 2p": 78, "Bi 6s": 17, "Bi 6p": 2, "Hf 5d": 1, "the rest": 2}, "shares_of_the_lowest_empty_state_percent": {"Bi 6p": 61, "Hf 5d": 14, "O 2p": 13, "the rest": 12}}, "structure": {"cell": {"a": 5.535, "b": 5.847, "c": 9.692, "beta": 124.5}, "sites": [["Bi", "4e", 0.241, 0.0409, 0.7506], ["Mg", "2a", 0, 0, 0], ["Hf", "2d", 0.5, 0, 0.5], ["O", "4e", 0.1339, 0.1878, 0.4473], ["O", "4e", 0.2653, 0.6951, 0.4455], ["O", "4e", 0.3642, 0.0343, 0.2507]], "relaxed_in": "r²SCAN", "starting_structure": "a calculated one from the Alexandria database"}, "ground_state": {"method": "r²SCAN", "program": "our DFT code", "energy_above_hull_meV_per_atom": 48, "magnetic_order": "none"}, "notes_on_the_results": {"notes": ["The remaining notes are on the crystal's structure and ground state.", "Without spin–orbit coupling, a wide gap in r²SCAN of an oxide of Bi is typically within about 10% of the measured edge of absorption."]}, "run_times": {"this_property": ["Our DFT code, r²SCAN single point with density of states (20 atoms, 100 k-points, 700-point k-mesh for the density of states): 35 s on 16 vCPUs (AMD EPYC)."]}}